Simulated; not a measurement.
{"formula": "VGa2Al8", "space_group": "C2/m", "property": "plasma frequency and Fermi velocity", "method": {"name": "r²SCAN", "program": "The DFT code and BoltzTraP2 26.3.1", "known_error": "In our tests on 28 metals, its plasma frequencies missed the measured ones by 13% in the median and were mostly too high, most of all in the magnets Fe and FeSn, at 1.7 and 2.6 times the measured."}, "notes": ["The sums over the Fermi surface are at 300 K, without spin–orbit coupling, averaged over magnetic domains. The plasma frequency is Drude's, unscreened. All electrons are taken to have one mean free path λ, which isn't calculated. Correlations that make electrons heavier are left out.", "These are the figures of the magnetic order that is given, and can change much with that order.", "The remaining notes are on the crystal's structure and ground state.", "r²SCAN can give a metal moments that are too large, or that the real one lacks, and can choose the wrong order."], "caution": "Some of these results are doubtful; see the notes after them.", "values": {"plasma_frequency_eV": 4.11, "rms_fermi_velocity_1e5_m_per_s": 5.22, "resistivity_times_mean_free_path_1e-16_ohm_m2": 17.2, "lowest_plasma_frequency_eV": 3.49, "highest_plasma_frequency_eV": 4.7, "resistivity_times_mean_free_path_along_best_axis_1e-16_ohm_m2": 14.6, "resistivity_times_mean_free_path_along_worst_axis_1e-16_ohm_m2": 20.5}, "structure": {"cell": {"a": 14.289, "b": 3.868, "c": 6.425, "beta": 103.03}, "sites": [["V", "2a", 0, 0, 0], ["Ga", "4i", 0.2833, 0, 0.384], ["Al", "4i", 0.0903, 0, 0.4278], ["Al", "4i", 0.1782, 0, 0.895], ["Al", "4i", 0.3654, 0, 0.8389], ["Al", "4i", 0.4584, 0, 0.2753]], "relaxed_in": "r²SCAN", "starting_structure": "a calculated one from the Alexandria database"}, "ground_state": {"method": "r²SCAN", "program": "dft", "energy_above_hull_meV_per_atom": 68, "magnetic_order": "antiferromagnetic"}, "notes_on_the_results": {"notes": ["The plasma frequency is 4.70 eV along b, 4.05 at 12° from a and 3.49 at 12° from the normal to the ab plane, with a root mean square of 4.11. On their own k-mesh, these sums have 0.37 states per eV and atom at the Fermi level.", "The resistivity times λ is 14.6 × 10⁻¹⁶ Ω m² along b, 17.6 along [10−1] and 20.5 at 21° from the normal to the ab plane, with a harmonic mean of 17.2.", "A check of the slopes at some points suggests that the interpolation makes the plasma frequency about 3% too low."]}, "run_times": {"this_property": ["r²SCAN single point with band energies, 43 runs (22 atoms, 280 k-points, spin-polarised): from 61 s (bands at 122 k-points) to 2.1 min (bands at 708 k-points) on 16 vCPUs (AMD EPYC), summing to 67 min.", "BoltzTraP2, band interpolation and Boltzmann transport, 4 runs (22 atoms, 16 bands): from 5 s (122 irreducible k-points) to 24 s (2,311 irreducible k-points) on 4 vCPUs (Intel Xeon), summing to 43 s.", "BoltzTraP2, band interpolation and Boltzmann transport, 2 runs (22 atoms, 16 bands): 2.5 min (6,722 irreducible k-points) and 11 min (14,176 irreducible k-points) on 32 vCPUs.", "Together these used 25 vCPU-hours."]}}